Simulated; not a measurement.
{"formula": "MnNi9Zn2", "space_group": "P4/mmm", "property": "plasma frequency and Fermi velocity", "method": {"name": "r²SCAN", "program": "The DFT code and BoltzTraP2 26.3.1", "known_error": "In our tests on 28 metals, its plasma frequencies missed the measured ones by 13% in the median and were mostly too high, most of all in the magnets Fe and FeSn, at 1.7 and 2.6 times the measured."}, "notes": ["BoltzTraP2 interpolated the bands from 371 irreducible k-points. The sums over the Fermi surface are at 300 K, without spin–orbit coupling. The plasma frequency is Drude's, unscreened. All electrons are taken to have one mean free path λ, which isn't calculated. Correlations that make electrons heavier are left out.", "These are the figures of the magnetic order that is given, and can change much with that order.", "The remaining notes are on the crystal's structure and ground state.", "r²SCAN can give a metal moments that are too large, or that the real one lacks, and can choose the wrong order."], "caution": "The crystal's structure or ground state is in some doubt; see the notes after the results.", "values": {"plasma_frequency_eV": 4.94, "rms_fermi_velocity_1e5_m_per_s": 3.91, "resistivity_times_mean_free_path_1e-16_ohm_m2": 9.25, "lowest_plasma_frequency_eV": 4.74, "highest_plasma_frequency_eV": 5.04, "resistivity_times_mean_free_path_along_best_axis_1e-16_ohm_m2": 8.7, "resistivity_times_mean_free_path_along_worst_axis_1e-16_ohm_m2": 10.6, "spin_polarisation_of_current_percent": 39}, "structure": {"cell": {"a": 3.542, "c": 10.563}, "sites": [["Mn", "1a", 0, 0, 0], ["Ni", "1c", 0.5, 0.5, 0], ["Ni", "2e", 0, 0.5, 0.5], ["Ni", "2h", 0.5, 0.5, 0.3331], ["Ni", "4i", 0, 0.5, 0.1673], ["Zn", "2g", 0, 0, 0.3346]], "relaxed_in": "r²SCAN", "starting_structure": "a calculated one from the Alexandria database"}, "ground_state": {"method": "r²SCAN", "program": "dft", "energy_above_hull_meV_per_atom": 18, "magnetic_order": "ferromagnetic", "kind_of_order_is_decided_in_this_method": false}, "notes_on_the_results": {"notes": ["The plasma frequency is 5.04 eV in the ab plane and 4.74 along c, with a root mean square of 4.94.", "The resistivity times λ is 8.70 × 10⁻¹⁶ Ω m² in the ab plane and 10.6 along c, with a harmonic mean of 9.25.", "The mean plasma frequency is 4.11 eV for the majority spin and 2.74 eV for the minority spin, which add in squares. In these sums the two spins have 0.19 and 0.48 states per eV and atom, with root-mean-square velocities of 6.10 and 2.56 × 10⁵ m/s. With one relaxation time, the current's spin polarisation is 39%, in favour of the majority spin.", "The remaining notes are on the crystal's structure and ground state.", "The magnetic order is undecided, since the lowest states are too close to rank with confidence."]}, "run_times": {"this_property": ["r²SCAN single point with band energies, 5 runs (12 atoms, 784 k-points, spin-polarised): from 13 s (bands at 72 k-points) to 44 s (bands at 320 k-points) on 16 vCPUs (AMD EPYC), summing to 2.5 min.", "BoltzTraP2, band interpolation and Boltzmann transport, 3 runs (12 atoms): from 23 s (21 bands, 72 irreducible k-points) to 26 s (23 bands, 164 irreducible k-points) on 4 vCPUs (Intel Xeon), summing to 72 s.", "Together these used 44 vCPU-minutes."]}}